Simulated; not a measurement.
{"formula": "Na3(NO3)(SO4)·H2O", "space_group": "P2_1/m", "property": "orbital make-up of the electronic states", "method": {"name": "r²SCAN+rVV10, with Löwdin's projections of the states", "program": "our DFT code", "known_error": "In our tests on 61 crystals, our DFT code and VASP agreed within 0.05 eV on a centre and 1 point on a share nine times in ten, but another choice of orbitals often changes a share by 10 to 60% of itself, and typically moves a centre by 0.1 eV, or by 0.3 for an early metal's d and 0.7 for a metal's p."}, "notes": ["Our DFT code projects the states on free atoms' orbitals, made orthogonal by Löwdin's method, and our own script averages over energy, so counts and shares are approximate.", "A shell's centre is the mean energy of the middle 80% of its filled states, over all its element's atoms, and its marks are the means around their 10% and 90% points. Its count includes its share of the bonds, so a formally empty shell has one too.", "What a shell has below the lowest energy that is counted, as in the 2s bands of N, O and F, is left out, so its count can be short.", "Energies are from the valence-band top, and states are counted down to −12 eV. A shell may have gaps between its marks, so its centre is a mean and needn't be a level. Weight in a distant band can pull a mark far out, and the centre too.", "The shares of the highest filled and the lowest empty state are means over any states that are degenerate with them. Those within 0.3 eV can differ, since a flatter band nearby can outweigh that state.", "The rest of the states lies in shells that aren't named, such as most elements' outer s, or in no orbital, as between the atoms. Most metals' empty p shells aren't projected on, so their neighbours' counts and shares take in part of that weight.", "The remaining notes are on the crystal's structure and ground state.", "The gap in r²SCAN+rVV10 is typically 20 to 30% too narrow, by our tests."], "structure": {"cell": {"a": 5.096, "b": 6.848, "c": 10.501, "beta": 102.79}, "sites": [["Na", "2e", 0.229, 0.25, 0.4013], ["Na", "4f", 0.3672, 0.0031, 0.7257], ["N", "2e", 0.0692, 0.25, 0.1194], ["H", "2e", 0.3202, 0.25, 0.9416], ["H", "2e", 0.6277, 0.25, 0.9407], ["S", "2e", 0.829, 0.25, 0.58], ["O", "2e", -0.0043, 0.25, 0.9978], ["O", "2e", 0.1277, 0.25, 0.6019], ["O", "2e", 0.3152, 0.25, 0.172], ["O", "2e", 0.4475, 0.25, 0.8848], ["O", "2e", 0.717, 0.25, 0.436], ["O", "2e", 0.8987, 0.25, 0.189], ["O", "4f", 0.2592, 0.5736, 0.3608]], "relaxed_in": "r²SCAN+rVV10", "starting_structure": "a calculated one from the Materials Project"}, "values": {"filled_shells": {"N 2p": {"electrons_per_atom": 1.8, "centre_eV": -7.92, "lower_mark_eV": -8.1, "upper_mark_eV": -7.5}, "H 1s": {"electrons_per_atom": 0.4, "centre_eV": -6.74, "lower_mark_eV": -8.4, "upper_mark_eV": -3.8}, "S 3p": {"electrons_per_atom": 1.2, "centre_eV": -5.74, "lower_mark_eV": -5.9, "upper_mark_eV": -4.2}, "O 2p": {"electrons_per_atom": 4.8, "centre_eV": -2.79, "lower_mark_eV": -7.4, "upper_mark_eV": -0.2}}, "shares_within_0.3_eV_of_the_valence_band_top_percent": {"O 2p": 99, "the rest": 1}, "shares_within_0.3_eV_of_the_conduction_band_bottom_percent": {"O 2p": 56, "N 2p": 38, "the rest": 6}, "shares_of_the_highest_filled_state_percent": {"O 2p": 99, "the rest": 1}, "shares_of_the_lowest_empty_state_percent": {"O 2p": 53, "N 2p": 38, "the rest": 9}}, "ground_state": {"method": "r²SCAN+rVV10", "program": "our DFT code", "energy_above_hull_meV_per_atom": 4, "magnetic_order": "none"}, "run_times": {"this_property": ["Our DFT code, r²SCAN+rVV10 single point with density of states (30 atoms, 60 k-points, 528-point k-mesh for the density of states): 55 s on 16 vCPUs (Intel Xeon)."]}}